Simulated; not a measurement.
{"molecule": "Mo(CO)2", "what": "How dicarbonylmolybdenum ionises, takes up an electron and breaks into ions, in the gas", "formula": "C2MoO2", "ligands": {"CO": "carbonyl"}, "about": "Each species is calculated as one molecule in vacuum, in its lowest form found. Molecules are chosen to fill series, and some have never been made.", "series": ["The ions of M(CO)2, in the gas", "The ions of Mo(CO)L (L neutral), in the gas", "The ions of MoL2 (L neutral), in the gas", "The ions of MoClₙ(CO)2, in the gas", "The ions of MoBrₙ(CO)2, in the gas", "The ions of Mo(C6H6)₂₋ₙ(CO)ₙ, in the gas", "The ions of Mo(PhEt)₂₋ₙ(CO)ₙ, in the gas", "The ions of Mo(CO)ₙ, in the gas", "The ions of Mo(CO)₂₋ₙ(PF3)ₙ, in the gas", "The ions of Mo(CO)₂₋ₙ(PMe3)ₙ, in the gas", "Ions by the loss of CO from M(CO)2, in the gas", "Ions by the loss of CO from Mo(CO)L (L neutral), in the gas", "Ions by the loss of L from Mo(CO)L (L neutral), in the gas", "Ions by the loss of L from MoL2 (L neutral), in the gas", "Ions by the loss of CO from MoClₙ(CO)2, in the gas", "Ions by the loss of CO from MoBrₙ(CO)2, in the gas", "Ions by the loss of CO from Mo(CO)ₙ, in the gas"], "method": {"program": "PySCF 2.15.1, with density fitting. Our own code converges most of its orbitals, by direct minimisation, moves the atoms, and does some of its sums in a faster order.", "structures": "Relaxed in ωB97X-D3(BJ) and def2-TZVP (def2-SVP on C and H past 12 atoms), with core potentials beyond Kr, and with diffuse s and p functions for an anion. Differences of its forces gave the harmonic vibrations. Hirshfeld's charges and spins rest on spherical, spin-restricted Hartree–Fock atoms in their ground configurations, with fractional fillings.", "search": "A neutral's shapes, conformers and spins were searched with the learned potential OrbMol-v2, and then with DFT. Each ion was relaxed in its likely spins, first in def2-SVP, from the neutral's structure, from forms that the potential proposed and, with up to 8 atoms, from stretched and bent ones. It's the lowest form that any start reached, even if its bonds changed. Other isomers weren't searched for, and may lie lower.", "energies": "Differences of single points on those structures, with all electrons and scalar relativity (X2C), in x2c-TZVPPall with diffuse s, p and d functions (on H, x2c-TZVPall with a diffuse s). Each electronic state is the lowest found in ωB97X-D3(BJ), and the other methods start from it. Open shells are unrestricted, and so is a singlet where that was found to lower it. The main method is ωB97M-V, whose VV10 term is added after convergence, and B2GP-PLYP is a double hybrid. Each species has the spin that is lowest in ωB97M-V, unless all three other functionals put another lower. PBE0, and r²SCAN more so, tend to spread a hole or an extra electron too widely, which makes such ions too stable. An anion counts only if it holds its electron, in ωB97M-V and at its own structure, since the energy of one that doesn't depends on the basis.", "CCSD(T)": "On BHandHLYP's determinant of the same state, in x2c-QZVPPall with diffuse s to f functions (on H, x2c-TZVPPall with diffuse s and p). The empty orbitals are cut to the natural ones with fillings over about 10⁻⁴, and MP2 adds the rest. The valence is correlated, with the outer core of groups 1 to 12 and the filled d shell of groups 13 and 14. It isn't extrapolated to a complete basis.", "shared_terms": "Every method's value includes the same spin–orbit shift, from two-component X2C with Boettger's screening, in a split-valence basis, with 30% exact and 70% non-collinear Slater exchange, whose spin part is scaled where a transition metal's spin would otherwise change. In tests that scaling itself lowered a state by up to 0.14 eV (2% of an ionisation energy), and which states had it isn't recorded. The shift can also miss much of a degenerate level's lowering, which matters most in small radicals of heavy metals. Adiabatic values and thresholds are for 0 K, with the same unscaled zero-point energies. Vertical ones have none. An affinity is positive where the anion lies below the neutral.", "neutrals_whose_search_was_refined_in_PBE0-D3(BJ)_in_dft": ["Mo(CO)2", "CO"]}, "checks_against_measurements": ["On 24 measured vertical ionisation energies of transition metals' compounds (d⁰ and d¹⁰ halides and oxides, metallocenes and two carbonyls), ωB97M-V is off by a mean of 0.22 eV (2.3%), which passes the limit of 5% that was set beforehand, as do its trends. Its mean signed error is -0.7%, and its largest is 0.64 eV. Its differences between related molecules are 32% off, and 27 of the 30 that are clearly not zero have the right sign. The other methods' mean errors are PBE0-D3(BJ) 3.5% on 24, r²SCAN-D4 4.2% on 24, B2GP-PLYP-D3(BJ) 4.2% on 24, CCSD(T) 1.6% on 16.", "On 23 measured adiabatic ionisation energies of transition metals' compounds (small oxides, carbonyls, Cp compounds and three monofluorides), ωB97M-V is off by a mean of 0.22 eV (2.9%), which passes the limit of 5% that was set beforehand, as do its trends. Its mean signed error is -1.8%, and its largest is 0.68 eV. Its differences between related molecules are 16% off, and 37 of the 38 that are clearly not zero have the right sign. The other methods' mean errors are PBE0-D3(BJ) 2.4% on 23, r²SCAN-D4 2.7% on 23, B2GP-PLYP-D3(BJ) 7.1% on 23, CCSD(T) 1.7% on 14.", "On 36 measured adiabatic electron affinities of transition metals' compounds (mostly oxides and carbonyls, with only two halides), ωB97M-V is off by a mean of 0.20 eV (9.8%), which passes the limit of 12% that was set beforehand, as do its trends. Its mean signed error is -5.6%, and its largest is 0.82 eV. Its differences between related molecules are 32% off, and 71 of the 72 that are clearly not zero have the right sign. The other methods' mean errors are PBE0-D3(BJ) 9.5% on 36, r²SCAN-D4 10.7% on 36, B2GP-PLYP-D3(BJ) 18.5% on 36, CCSD(T) 4.9% on 30.", "On 14 measured vertical detachment energies (two thirds of them of metal halides' closed-shell anions), ωB97M-V is off by a mean of 0.13 eV (2.7%), but that is too few to judge. It gave no value for 1 more. Its mean signed error is -2.0%, and its largest is 0.22 eV. Its differences between related molecules are 17% off, and 5 of the 5 that are clearly not zero have the right sign. The other methods' mean errors are PBE0-D3(BJ) 11.1% on 14, r²SCAN-D4 15.0% on 14, B2GP-PLYP-D3(BJ) 5.4% on 14, CCSD(T) 1.2% on 14.", "On 16 measured thresholds of dissociative ionisation (of halomethanes, three hydrides and three carbonyls), ωB97M-V is off by a mean of 0.25 eV (2.1%), which passes the limit of 3% that was set beforehand, as do its trends. It had no case like this one, so this counts as unchecked.", "Vertical affinities and the other thresholds have no check of their own."], "check_of_the_search": "120 of these molecules, of up to 25 atoms, were drawn at random and calculated again from other starts, with twice the search. Of 63 main-group ones, 59 kept their ionisation energies and adiabatic affinity within 0.05 eV (about 0.5% of an ionisation energy), and in 1 a value changed by over 0.2 eV or only one search found the ion. Of 57 with a transition metal, 54 kept their ionisation energies and adiabatic affinity within 0.05 eV (about 0.5% of an ionisation energy), and in none a value changed by over 0.2 eV or only one search found the ion.", "check_in_a_second_code": "Psi4 1.11 repeated ωB97M-V's single points for 56 small molecules drawn at random, from its own first guess and with no search for the electronic state. Of 99 adiabatic ionisation energies and affinities, 88 agree within 0.02 eV (about 0.2% of an ionisation energy, or 1% of an affinity), and 9 differ by over 0.1 eV. In 8 of those Psi4's total energies are the higher, as they would be if it stopped in a higher state. The median difference is 0.3 meV. ", "doubts": ["Some of these results are doubtful; see the notes after them."], "ionisation": {"vertical_ionisation_energy": {"eV": {"ωB97M-V": 7.27, "PBE0-D3(BJ)": 7.47, "r²SCAN-D4": 7.58, "B2GP-PLYP-D3(BJ)": 7.62, "CCSD(T)": 7.46}, "agreement": "They agree on its sign, and span 0.35 eV (5% of ωB97M-V's).", "of_which_eV": {"spin–orbit": 0.0}}, "adiabatic_ionisation_energy": {"eV": {"ωB97M-V": 6.62, "PBE0-D3(BJ)": 7.08, "r²SCAN-D4": 7.32, "B2GP-PLYP-D3(BJ)": 7.12, "CCSD(T)": 6.81}, "agreement": "They agree on its sign, and span 0.70 eV (11% of ωB97M-V's).", "of_which_eV": {"zero-point": -0.04, "spin–orbit": 0.0}}, "the_ion's_relaxation_from_the_neutral's_structure_in_ωB97M-V_eV": -0.61, "the_orbital_that_is_emptied_in_ωB97M-V": {"percent_on": {"Mo 4d": 72, "O 2p": 16, "C 2p": 10}, "rms_radius_Å": 1.6, "without_that_electron_it_is_a": "quartet"}}, "attachment": {"vertical_electron_affinity": {"eV": {"ωB97M-V": 0.98, "PBE0-D3(BJ)": 1.11, "r²SCAN-D4": 1.21, "B2GP-PLYP-D3(BJ)": 1.16, "CCSD(T)": 1.29}, "agreement": "They agree on its sign, and span 0.31 eV (32% of ωB97M-V's).", "of_which_eV": {"spin–orbit": 0.02}}, "adiabatic_electron_affinity": {"eV": {"ωB97M-V": 1.09, "PBE0-D3(BJ)": 1.27, "r²SCAN-D4": 1.39, "B2GP-PLYP-D3(BJ)": 1.35, "CCSD(T)": 1.46}, "agreement": "They agree on its sign, and span 0.37 eV (34% of ωB97M-V's).", "of_which_eV": {"zero-point": 0.01, "spin–orbit": 0.01}}, "anion's_vertical_detachment_energy": {"eV": {"ωB97M-V": 1.29, "PBE0-D3(BJ)": 1.41, "r²SCAN-D4": 1.46, "B2GP-PLYP-D3(BJ)": 1.46, "CCSD(T)": 1.6}, "agreement": "They agree on its sign, and span 0.31 eV (24% of ωB97M-V's).", "of_which_eV": {"spin–orbit": 0.0}}, "the_ion's_relaxation_from_the_neutral's_structure_in_ωB97M-V_eV": -0.11, "the_extra_electron's_orbital_in_the_relaxed_anion_in_ωB97M-V": {"percent_on": {"Mo 4d": 77, "O 2p": 11, "C 2p": 11}, "rms_radius_Å": 1.6, "without_that_electron_it_is_a": "triplet"}}, "breaking": {"a_threshold_is": "The least energy that an electron has to bring, for two parts at rest in their lowest forms. An ion can appear later than that, since no barrier or rate of breaking is calculated, and attachment happens only at the molecule's resonances, which aren't calculated either. A negative threshold means that the step gives out energy. To break a bond into neutrals or an ion pair, an electron usually has to excite the molecule first, which can take several eV more than the energy given. Only the breaks that are listed were calculated, and another, such as one within a ligand or the loss of H2 or HX, may need less.", "breaks": [{"parts": [{"species": "Mo(CO)", "name": "carbonylmolybdenum", "spins": {"Mo(CO)": "quintet", "Mo(CO)⁺": "sextet", "Mo(CO)⁻": "quartet"}, "in_ωB97M-V_eV": {"adiabatic ionisation energy": 6.13, "adiabatic electron affinity": 0.87}}, {"species": "CO", "name": "carbon monoxide", "spins": {"CO": "singlet", "CO⁺": "doublet"}, "in_ωB97M-V_eV": {"adiabatic ionisation energy": 14.21}, "notes": ["No form of CO⁻ was found that holds its electron and lies less than 1 eV above CO, in ωB97X-D3(BJ) and without zero-point energy."]}], "thresholds": [{"bond dissociation energy at 0 K": "Mo(CO)2 → Mo(CO) + CO", "eV": {"ωB97M-V": 1.6, "PBE0-D3(BJ)": 1.88, "r²SCAN-D4": 2.01, "B2GP-PLYP-D3(BJ)": 2.16, "CCSD(T)": 1.74}, "agreement": "They agree on its sign, and span 0.56 eV (35% of ωB97M-V's).", "of_which_eV": {"zero-point": -0.1, "spin–orbit": 0.0}}, {"dissociative ionisation": "e⁻ + Mo(CO)2 → Mo(CO)⁺ + CO + 2 e⁻", "eV": {"ωB97M-V": 7.72, "PBE0-D3(BJ)": 8.34, "r²SCAN-D4": 8.65, "B2GP-PLYP-D3(BJ)": 8.38, "CCSD(T)": 8.02}, "agreement": "They agree on its sign, and span 0.93 eV (12% of ωB97M-V's).", "of_which_eV": {"zero-point": -0.1, "spin–orbit": 0.0}, "dissociation_energy_of_Mo(CO)2⁺_into_these_in_ωB97M-V_eV": 1.1}, {"dissociative ionisation": "e⁻ + Mo(CO)2 → Mo(CO) + CO⁺ + 2 e⁻", "eV": {"ωB97M-V": 15.81, "PBE0-D3(BJ)": 15.85, "r²SCAN-D4": 15.84, "B2GP-PLYP-D3(BJ)": 16.18, "CCSD(T)": 15.74}, "agreement": "They agree on its sign, and span 0.44 eV (3% of ωB97M-V's).", "of_which_eV": {"zero-point": -0.09, "spin–orbit": 0.0}, "dissociation_energy_of_Mo(CO)2⁺_into_these_in_ωB97M-V_eV": 9.19}, {"dissociative attachment": "e⁻ + Mo(CO)2 → Mo(CO)⁻ + CO", "eV": {"ωB97M-V": 0.72, "PBE0-D3(BJ)": 1.13, "r²SCAN-D4": 1.25, "B2GP-PLYP-D3(BJ)": 1.38, "CCSD(T)": 0.71}, "agreement": "They agree on its sign, and span 0.67 eV (93% of ωB97M-V's).", "of_which_eV": {"zero-point": -0.11, "spin–orbit": 0.0}, "dissociation_energy_of_Mo(CO)2⁻_into_these_in_ωB97M-V_eV": 1.81}, {"ion pair": "e⁻ + Mo(CO)2 → Mo(CO)⁻ + CO⁺ + e⁻", "eV": {"ωB97M-V": 14.94, "PBE0-D3(BJ)": 15.11, "r²SCAN-D4": 15.09, "B2GP-PLYP-D3(BJ)": 15.41, "CCSD(T)": 14.71}, "agreement": "They agree on its sign, and span 0.70 eV (5% of ωB97M-V's).", "of_which_eV": {"zero-point": -0.1, "spin–orbit": 0.0}}]}], "notes": ["In ωB97M-V the lowest dissociative ionisation here is e⁻ + Mo(CO)2 → Mo(CO)⁺ + CO + 2 e⁻, at 7.72 eV. It's the lowest in the other methods too."]}, "structures": [{"species": "Mo(CO)2", "spin": "triplet", "⟨S²⟩_in_ωB97M-V": 2.01, "spins_relaxed": ["singlet", "triplet", "quintet"], "electronic_energies_of_other_low_spins_over_this_one_eV": {"singlet": {"ωB97M-V": 0.13, "PBE0-D3(BJ)": 0.16, "r²SCAN-D4": 0.1, "B2GP-PLYP-D3(BJ)": 0.11, "note": "This is a mixture of spins (⟨S²⟩ is 0.48 in ωB97M-V), so the pure singlet's gap may differ much."}}, "in_ωB97X-D3(BJ)": {"parts": [{"part": "Mo", "count": 1, "Hirshfeld_charge_e": 0.4, "Hirshfeld_spin": 1.84}, {"part": "CO", "count": 2, "distances_Å": {"Mo–C": 1.906}, "Hirshfeld_charge_e": -0.2, "Hirshfeld_spin": 0.08}], "angles_degrees": {"C–Mo–C": [76]}, "zero_point_energy_eV": 0.434, "harmonic_wavenumbers_cm⁻¹": "111 381 420 442 472 535 655 1925 2061", "atoms_Å": "Mo 0.000 0.000 0.000; C -1.310 -0.029 1.384; O -2.134 0.029 2.193; C -1.007 1.596 -0.273; O -1.665 2.541 -0.369"}}, {"species": "Mo(CO)2⁺", "spin": "sextet", "⟨S²⟩_in_ωB97M-V": 8.76, "spins_relaxed": ["doublet", "quartet", "sextet"], "electronic_energies_of_other_low_spins_over_this_one_eV": {"quartet": {"ωB97M-V": 0.16, "PBE0-D3(BJ)": 0.05, "r²SCAN-D4": 0.0, "B2GP-PLYP-D3(BJ)": 0.13}, "doublet": {"ωB97M-V": 0.65, "PBE0-D3(BJ)": 0.53, "r²SCAN-D4": 0.35, "B2GP-PLYP-D3(BJ)": 0.57, "note": "This is a mixture of spins (⟨S²⟩ is 1.20 in ωB97M-V), so the pure doublet's gap may differ much."}}, "starts_relaxed": {"by the learned potential": 42, "by DFT": 16}, "in_ωB97X-D3(BJ)": {"parts": [{"part": "Mo", "count": 1, "Hirshfeld_charge_e": 0.59, "Hirshfeld_spin": 4.6}, {"part": "CO", "count": 2, "distances_Å": {"Mo–C": 2.253}, "Hirshfeld_charge_e": 0.2, "Hirshfeld_spin": 0.2}], "angles_degrees": {"C–Mo–C": [180]}, "zero_point_energy_eV": 0.394, "harmonic_wavenumbers_cm⁻¹": "40 41 256 257 264 275 305 306 2294 2322", "atoms_Å": "Mo 0.000 0.000 0.000; C -0.205 -1.595 1.577; O -0.308 -2.386 2.359; C 0.207 1.595 -1.577; O 0.311 2.385 -2.359"}}, {"species": "Mo(CO)2⁻", "spin": "doublet", "⟨S²⟩_in_ωB97M-V": 0.77, "spins_relaxed": ["doublet", "quartet", "sextet"], "electronic_energies_of_other_low_spins_over_this_one_eV": {"quartet": {"ωB97M-V": 0.22, "PBE0-D3(BJ)": 0.2, "r²SCAN-D4": 0.27, "B2GP-PLYP-D3(BJ)": 0.33}}, "starts_relaxed": {"by the learned potential": 32, "by DFT": 12}, "in_ωB97X-D3(BJ)": {"parts": [{"part": "Mo", "count": 1, "Hirshfeld_charge_e": -0.1, "Hirshfeld_spin": 1.07}, {"part": "CO", "count": 2, "distances_Å": {"Mo–C": 1.862}, "Hirshfeld_charge_e": -0.45, "Hirshfeld_spin": -0.03}], "angles_degrees": {"C–Mo–C": [83]}, "zero_point_energy_eV": 0.423, "harmonic_wavenumbers_cm⁻¹": "99 394 422 450 548 565 689 1795 1868", "atoms_Å": "Mo 0.000 0.000 0.000; C -1.270 -0.169 1.351; O -2.096 -0.240 2.196; C -0.941 1.560 -0.384; O -1.567 2.542 -0.594"}}], "notes_on_the_results": {"doubts": ["ωB97M-V is 0.37 eV from CCSD(T) for the adiabatic electron affinity, so the main value is unsure.", "CCSD(T) is unsure, since its triples move it by 0.85 eV for e⁻ + Mo(CO)2 → Mo(CO)⁺ + CO + 2 e⁻ (and over 0.6 eV for the adiabatic ionisation energy).", "The singlet of Mo(CO)2 lies too close to its triplet to be sure of its spin.", "The methods disagree on the spin of Mo(CO)⁻: the doublet is lower in B2GP-PLYP-D3(BJ), by up to 0.11 eV. The relaxed Mo(CO)⁻ is taken as the quartet in every method.", "In ωB97M-V, Mo(CO)⁻ is a mixture of spins (⟨S²⟩ is 4.20, against 3.75 for a pure quartet), and no energy is corrected for that."]}, "run_times": ["ωB97X-D3(BJ) relaxations of a neutral species, with its vibrations, and its single points in four functionals and with spin–orbit coupling, and its ions at that structure, its Hartree–Fock orbitals and its dipole in small fields, in PySCF, 3 runs (2 to 5 atoms): 21 to 993 s each on 4 vCPUs (AMD EPYC).", "CCSD(T) in a quadruple-zeta basis, in PySCF, 6 runs (5 atoms): 357 to 1,035 s each on 16 vCPUs (AMD EPYC).", "search over the ions' shapes, conformers and spins, with the learned potential OrbMol-v2, 2 runs (3 to 5 atoms): 23 to 36 s each on 4 vCPUs (AMD EPYC).", "ωB97X-D3(BJ) relaxations of a cation, with its vibrations, and its single points in four functionals and with spin–orbit coupling, in PySCF, 3 runs (2 to 5 atoms): 26 to 867 s each on 4 vCPUs (AMD EPYC, Intel Xeon).", "ωB97X-D3(BJ) relaxations of an anion, with its vibrations, and its single points in four functionals and with spin–orbit coupling, in PySCF, 2 runs (3 to 5 atoms): 564 to 1,333 s each on 4 vCPUs (AMD EPYC).", "search over shapes, conformers and spins, with the learned potential OrbMol-v2 (3 atoms): 14 s on 4 vCPUs (Intel Xeon).", "CCSD(T) in a quadruple-zeta basis, in PySCF, 3 runs (3 atoms): 122 to 327 s each on 8 vCPUs (AMD EPYC, Intel Xeon).", "CCSD(T) in a quadruple-zeta basis, in PySCF, 2 runs (2 atoms): 7 to 11 s each on 4 vCPUs (AMD EPYC).", "ωB97X-D3(BJ) relaxations of an anion, in PySCF (2 atoms): 14 s on 4 vCPUs (AMD EPYC)."]}